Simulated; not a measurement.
{"material": "amorphous Sr₀.₆Si₀.₄O₁.₄ on GaN", "family": "amorphous insulators on GaN and silicon carbide", "design": {"channel": "GaN", "host": "Sr", "guest": "Si", "share": 0.4, "nitrogen": 0}, "what": "one periodic stack of amorphous Sr₀.₆Si₀.₄O₁.₄ and GaN(0001), with two interfaces", "formula": "Ga120Sr28H18N120O75Si19", "method": "Quenched from the melt with the learned potential PET-MAD, and partly relaxed in r²SCAN with the channel's inner planes held. The barriers use this stack's line-up, HSE06 edges for the channel, and dielectric-dependent PBE0 edges for the vibrating glass. The channel is two mirrored halves, whose backs are capped with hydrogen and face each other across a gap.", "check_against_measurements": {"summary": "Barriers for holes were compared with 18 photoemission values from three groups, mostly of simple oxides on GaN. A change of insulator within one group's values was 0.63 eV off, against 1.03 eV for predicting no change, but among the metal oxides alone it was hardly better than predicting no change. Barriers for electrons failed the same check (1.6 eV off, no better than no change), and oxynitrides, the interface's own dipole and the other properties are unchecked.", "properties": {"barrier for holes": {"bar": "missed, with an error in a change of 0.63 eV, where 0.5 was allowed and predicting no change gives 1.03", "least_change_taken_as_resolved": "0.65 eV"}}, "failed": {"barrier for electrons": "an error in a change of 1.63 eV, against a bar of 0.50 and 1.60 for predicting no change"}}, "known_limit": "Against 12 measured cases on GaN and SiC, ten of this method's conduction edges were within about 0.8 eV, as often high as low. MgO's was about 3 eV too low, and that of an oxide of Al and Ti 1.5 eV too high. So a change in the barrier for electrons between insulators was no better than predicting none.", "caveats": ["By our own rule, a cell is partly crystallised if its cations' strongest Bragg peak is over half a perfect crystal's. Glassy ones have 0.15 to 0.4 of it, and some lie between.", "The hybrid's gaps of these glasses can miss those of real films by about 2 eV either way. Silica's is 9.9 eV against a measured 8.9 (Afanas'ev and Stesmans, 2000), and MgO's barriers on GaN are 2.3 eV for holes and 0.1 for electrons, against a measured 1.2 and 2.8 (Supardan and colleagues, 2019)."], "quench_ps": 13.8, "partly_crystallised": false, "strongest_bragg_peak_of_the_cations": 0.159, "barriers_ev": {"electrons": 2.638, "holes": 0.569}, "r2scan_gap_at_one_k_point_ev": 1.247, "largest_force_left_ev_angstrom": 0.076, "structure_from_learned_potential": {"lattice_angstrom": [[9.567, 5.524, 0.0], [-9.567, 5.524, 0.0], [0.0, 0.0, 48.952]], "sites_fractional": [["Ga", 0.9798, 0.4748, 0.5721], ["Ga", 0.1611, 0.8254, 0.5746], ["Ga", 0.0125, 0.0057, 0.5734], ["Ga", 0.1763, 0.3343, 0.5742], ["Ga", 0.3249, 0.6632, 0.5731], ["Ga", 0.355, 0.1693, 0.572], ["Ga", 0.5007, 0.4963, 0.5733], ["Ga", 0.6643, 0.835, 0.576], ["Ga", 0.4975, 0.0116, 0.5711], ["Ga", 0.6644, 0.3114, 0.5719], ["Ga", 0.8262, 0.6566, 0.5763], ["Ga", 0.8447, 0.1822, 0.5712], ["N", 0.1521, 0.6542, 0.5612], ["N", 0.3236, 0.9909, 0.5592], ["N", 0.1823, 0.1705, 0.5608], ["N", 0.3354, 0.5029, 0.5603], ["N", 0.4949, 0.8362, 0.5621], ["N", 0.5095, 0.3356, 0.5584], ["N", 0.6664, 0.6696, 0.5613], ["N", 0.8395, 0.0052, 0.5629], ["N", 0.6714, 0.1559, 0.5566], ["N", 0.8249, 0.4924, 0.5601], ["N", 0.9958, 0.8288, 0.5621], ["N", 0.0146, 0.3336, 0.5577], ["Ga", 0.1645, 0.665, 0.5207], ["Ga", 0.3314, 0.9987, 0.5195], ["Ga", 0.169, 0.1678, 0.5205], ["Ga", 0.3333, 0.5, 0.5205], ["Ga", 0.4999, 0.8337, 0.521], ["Ga", 0.5011, 0.3341, 0.5194], ["Ga", 0.667, 0.6671, 0.5212], ["Ga", 0.8337, 0.0004, 0.5212], ["Ga", 0.6673, 0.1659, 0.5181], ["Ga", 0.832, 0.4999, 0.5203], ["Ga", 0.999, 0.832, 0.5213], ["Ga", 0.0023, 0.3338, 0.5189], ["N", 0.0, 0.5, 0.507], ["N", 0.1667, 0.8333, 0.507], ["N", 0.0, 0.0, 0.507], ["N", 0.1667, 0.3333, 0.507], ["N", 0.3333, 0.6667, 0.507], ["N", 0.3333, 0.1667, 0.507], ["N", 0.5, 0.5, 0.507], ["N", 0.6667, 0.8333, 0.507], ["N", 0.5, 0.0, 0.507], ["N", 0.6667, 0.3333, 0.507], ["N", 0.8333, 0.6667, 0.507], ["N", 0.8333, 0.1667, 0.507], ["Ga", 0.0, 0.5, 0.4671], ["Ga", 0.1667, 0.8333, 0.4671], ["Ga", 0.0, 0.0, 0.4671], ["Ga", 0.1667, 0.3333, 0.4671], ["Ga", 0.3333, 0.6667, 0.4671], ["Ga", 0.3333, 0.1667, 0.4671], ["Ga", 0.5, 0.5, 0.4671], ["Ga", 0.6667, 0.8333, 0.4671], ["Ga", 0.5, 0.0, 0.4671], ["Ga", 0.6667, 0.3333, 0.4671], ["Ga", 0.8333, 0.6667, 0.4671], ["Ga", 0.8333, 0.1667, 0.4671], ["N", 0.1667, 0.6667, 0.454], ["N", 0.3333, 1.0, 0.454], ["N", 0.1667, 0.1667, 0.454], ["N", 0.3333, 0.5, 0.454], ["N", 0.5, 0.8333, 0.454], ["N", 0.5, 0.3333, 0.454], ["N", 0.6667, 0.6667, 0.454], ["N", 0.8333, 1.0, 0.454], ["N", 0.6667, 0.1667, 0.454], ["N", 0.8333, 0.5, 0.454], ["N", 0.0, 0.8333, 0.454], ["N", 1.0, 0.3333, 0.454], ["Ga", 0.1667, 0.6667, 0.414], ["Ga", 0.3333, 1.0, 0.414], ["Ga", 0.1667, 0.1667, 0.414], ["Ga", 0.3333, 0.5, 0.414], ["Ga", 0.5, 0.8333, 0.414], ["Ga", 0.5, 0.3333, 0.414], ["Ga", 0.6667, 0.6667, 0.414], ["Ga", 0.8333, 1.0, 0.414], ["Ga", 0.6667, 0.1667, 0.414], ["Ga", 0.8333, 0.5, 0.414], ["Ga", 0.0, 0.8333, 0.414], ["Ga", 1.0, 0.3333, 0.414], ["N", 0.0, 0.5, 0.4009], ["N", 0.1667, 0.8333, 0.4009], ["N", 0.0, 0.0, 0.4009], ["N", 0.1667, 0.3333, 0.4009], ["N", 0.3333, 0.6667, 0.4009], ["N", 0.3333, 0.1667, 0.4009], ["N", 0.5, 0.5, 0.4009], ["N", 0.6667, 0.8333, 0.4009], ["N", 0.5, 0.0, 0.4009], ["N", 0.6667, 0.3333, 0.4009], ["N", 0.8333, 0.6667, 0.4009], ["N", 0.8333, 0.1667, 0.4009], ["Ga", 0.0, 0.5, 0.3609], ["Ga", 0.1667, 0.8333, 0.3609], ["Ga", 0.0, 0.0, 0.3609], ["Ga", 0.1667, 0.3333, 0.3609], ["Ga", 0.3333, 0.6667, 0.3609], ["Ga", 0.3333, 0.1667, 0.3609], ["Ga", 0.5, 0.5, 0.3609], ["Ga", 0.6667, 0.8333, 0.3609], ["Ga", 0.5, 0.0, 0.3609], ["Ga", 0.6667, 0.3333, 0.3609], ["Ga", 0.8333, 0.6667, 0.3609], ["Ga", 0.8333, 0.1667, 0.3609], ["N", 0.1667, 0.6667, 0.3479], ["N", 0.3333, 1.0, 0.3479], ["N", 0.1667, 0.1667, 0.3479], ["N", 0.3333, 0.5, 0.3479], ["N", 0.5, 0.8333, 0.3479], ["N", 0.5, 0.3333, 0.3479], ["N", 0.6667, 0.6667, 0.3479], ["N", 0.8333, 1.0, 0.3479], ["N", 0.6667, 0.1667, 0.3479], ["N", 0.8333, 0.5, 0.3479], ["N", 0.0, 0.8333, 0.3479], ["N", 1.0, 0.3333, 0.3479], ["H", 0.3333, 1.0, 0.327], ["H", 0.1667, 0.1667, 0.327], ["H", 0.3333, 0.5, 0.327], ["H", 0.5, 0.8333, 0.327], ["H", 0.6667, 0.6667, 0.327], ["H", 0.6667, 0.1667, 0.327], ["H", 0.8333, 0.5, 0.327], ["H", 0.0, 0.8333, 0.327], ["H", 1.0, 0.3333, 0.327], ["Ga", 0.0058, 0.5001, 0.9993], ["Ga", 0.1559, 0.826, 0.9997], ["Ga", 0.9999, 0.0015, 0.9994], ["Ga", 0.1685, 0.3359, 0.9998], ["Ga", 0.3343, 0.6686, 0.0015], ["Ga", 0.3389, 0.1706, 0.0002], ["Ga", 0.4978, 0.4998, 0.0012], ["Ga", 0.6664, 0.8353, 0.0011], ["Ga", 0.4984, 0.9974, 0.0041], ["Ga", 0.6689, 0.3258, 0.0006], ["Ga", 0.8279, 0.6664, 0.9999], ["Ga", 0.8351, 0.1655, 0.0008], ["N", 0.1674, 0.6676, 0.0136], ["N", 0.3274, 0.9977, 0.0118], ["N", 0.1716, 0.1681, 0.0121], ["N", 0.3308, 0.5008, 0.0137], ["N", 0.4993, 0.833, 0.015], ["N", 0.5052, 0.3332, 0.0131], ["N", 0.6613, 0.6665, 0.0139], ["N", 0.8346, 0.9993, 0.0136], ["N", 0.6679, 0.1615, 0.0148], ["N", 0.8345, 0.4988, 0.0112], ["N", 0.9942, 0.8339, 0.0132], ["N", 0.0011, 0.3341, 0.0136], ["Ga", 0.1667, 0.6666, 0.0532], ["Ga", 0.3314, 0.9994, 0.053], ["Ga", 0.1671, 0.1669, 0.0527], ["Ga", 0.3326, 0.4999, 0.0533], ["Ga", 0.5002, 0.8326, 0.0542], ["Ga", 0.5009, 0.3334, 0.0532], ["Ga", 0.666, 0.6669, 0.0534], ["Ga", 0.8337, 0.9999, 0.0532], ["Ga", 0.6679, 0.1665, 0.0541], ["Ga", 0.8341, 0.5002, 0.0523], ["Ga", 0.9989, 0.8338, 0.0529], ["Ga", 0.0005, 0.3339, 0.0531], ["N", 0.0, 0.5, 0.0661], ["N", 0.1667, 0.8333, 0.0661], ["N", 0.0, 0.0, 0.0661], ["N", 0.1667, 0.3333, 0.0661], ["N", 0.3333, 0.6667, 0.0661], ["N", 0.3333, 0.1667, 0.0661], ["N", 0.5, 0.5, 0.0661], ["N", 0.6667, 0.8333, 0.0661], ["N", 0.5, 0.0, 0.0661], ["N", 0.6667, 0.3333, 0.0661], ["N", 0.8333, 0.6667, 0.0661], ["N", 0.8333, 0.1667, 0.0661], ["Ga", 0.0, 0.5, 0.1061], ["Ga", 0.1667, 0.8333, 0.1061], ["Ga", 0.0, 0.0, 0.1061], ["Ga", 0.1667, 0.3333, 0.1061], ["Ga", 0.3333, 0.6667, 0.1061], ["Ga", 0.3333, 0.1667, 0.1061], ["Ga", 0.5, 0.5, 0.1061], ["Ga", 0.6667, 0.8333, 0.1061], ["Ga", 0.5, 0.0, 0.1061], ["Ga", 0.6667, 0.3333, 0.1061], ["Ga", 0.8333, 0.6667, 0.1061], ["Ga", 0.8333, 0.1667, 0.1061], ["N", 0.1667, 0.6667, 0.1192], ["N", 0.3333, 1.0, 0.1192], ["N", 0.1667, 0.1667, 0.1192], ["N", 0.3333, 0.5, 0.1192], ["N", 0.5, 0.8333, 0.1192], ["N", 0.5, 0.3333, 0.1192], ["N", 0.6667, 0.6667, 0.1192], ["N", 0.8333, 1.0, 0.1192], ["N", 0.6667, 0.1667, 0.1192], ["N", 0.8333, 0.5, 0.1192], ["N", 0.0, 0.8333, 0.1192], ["N", 1.0, 0.3333, 0.1192], ["Ga", 0.1667, 0.6667, 0.1592], ["Ga", 0.3333, 1.0, 0.1592], ["Ga", 0.1667, 0.1667, 0.1592], ["Ga", 0.3333, 0.5, 0.1592], ["Ga", 0.5, 0.8333, 0.1592], ["Ga", 0.5, 0.3333, 0.1592], ["Ga", 0.6667, 0.6667, 0.1592], ["Ga", 0.8333, 1.0, 0.1592], ["Ga", 0.6667, 0.1667, 0.1592], ["Ga", 0.8333, 0.5, 0.1592], ["Ga", 0.0, 0.8333, 0.1592], ["Ga", 1.0, 0.3333, 0.1592], ["N", 0.0, 0.5, 0.1722], ["N", 0.1667, 0.8333, 0.1722], ["N", 0.0, 0.0, 0.1722], ["N", 0.1667, 0.3333, 0.1722], ["N", 0.3333, 0.6667, 0.1722], ["N", 0.3333, 0.1667, 0.1722], ["N", 0.5, 0.5, 0.1722], ["N", 0.6667, 0.8333, 0.1722], ["N", 0.5, 0.0, 0.1722], ["N", 0.6667, 0.3333, 0.1722], ["N", 0.8333, 0.6667, 0.1722], ["N", 0.8333, 0.1667, 0.1722], ["Ga", 0.0, 0.5, 0.2122], ["Ga", 0.1667, 0.8333, 0.2122], ["Ga", 0.0, 0.0, 0.2122], ["Ga", 0.1667, 0.3333, 0.2122], ["Ga", 0.3333, 0.6667, 0.2122], ["Ga", 0.3333, 0.1667, 0.2122], ["Ga", 0.5, 0.5, 0.2122], ["Ga", 0.6667, 0.8333, 0.2122], ["Ga", 0.5, 0.0, 0.2122], ["Ga", 0.6667, 0.3333, 0.2122], ["Ga", 0.8333, 0.6667, 0.2122], ["Ga", 0.8333, 0.1667, 0.2122], ["N", 0.1667, 0.6667, 0.2253], ["N", 0.3333, 1.0, 0.2253], ["N", 0.1667, 0.1667, 0.2253], ["N", 0.3333, 0.5, 0.2253], ["N", 0.5, 0.8333, 0.2253], ["N", 0.5, 0.3333, 0.2253], ["N", 0.6667, 0.6667, 0.2253], ["N", 0.8333, 1.0, 0.2253], ["N", 0.6667, 0.1667, 0.2253], ["N", 0.8333, 0.5, 0.2253], ["N", 0.0, 0.8333, 0.2253], ["N", 1.0, 0.3333, 0.2253], ["H", 0.3333, 1.0, 0.2461], ["H", 0.1667, 0.1667, 0.2461], ["H", 0.3333, 0.5, 0.2461], ["H", 0.5, 0.8333, 0.2461], ["H", 0.6667, 0.6667, 0.2461], ["H", 0.6667, 0.1667, 0.2461], ["H", 0.8333, 0.5, 0.2461], ["H", 0.0, 0.8333, 0.2461], ["H", 1.0, 0.3333, 0.2461], ["O", 0.023, 0.4331, 0.889], ["Sr", 0.6282, 0.4013, 0.6312], ["Si", 0.9577, 0.7742, 0.8624], ["Si", 0.7476, 0.9863, 0.7522], ["O", 0.4012, 0.1492, 0.803], ["O", 0.6341, 0.9581, 0.6747], ["O", 0.1137, 0.3686, 0.8198], ["O", 0.4695, 0.8442, 0.794], ["Sr", 0.1855, 0.9156, 0.6801], ["Si", 0.7502, 0.5834, 0.9363], ["O", 0.0216, 0.3352, 0.697], ["O", 0.4881, 0.4941, 0.7349], ["O", 0.9035, 0.0295, 0.7412], ["O", 0.7411, 0.3071, 0.6619], ["Sr", 0.8538, 0.8415, 0.6344], ["Sr", 0.0203, 0.299, 0.7483], ["O", 0.3684, 0.7041, 0.9642], ["O", 0.1632, 0.2314, 0.7808], ["Sr", 0.2982, 0.1332, 0.7566], ["O", 0.7618, 0.3646, 0.8828], ["Si", 0.6207, 0.929, 0.8074], ["O", 0.4374, 0.4524, 0.9661], ["Si", 0.2339, 0.3384, 0.8059], ["O", 0.4007, 0.1923, 0.9587], ["O", 0.9884, 0.1777, 0.9183], ["O", 0.8133, 0.6288, 0.6132], ["Sr", 0.1808, 0.588, 0.7007], ["O", 0.0121, 0.8674, 0.8899], ["O", 0.4298, 0.8709, 0.8714], ["O", 0.3946, 0.8579, 0.6457], ["O", 0.1227, 0.6173, 0.8094], ["O", 0.9263, 0.3857, 0.7859], ["O", 0.8957, 0.8322, 0.6821], ["Sr", 0.4097, 0.645, 0.7627], ["O", 0.893, 0.5741, 0.9325], ["Sr", 0.838, 0.3219, 0.9268], ["O", 0.1312, 0.6439, 0.6522], ["Sr", 0.8471, 0.5773, 0.684], ["Sr", 0.0071, 0.9922, 0.8032], ["O", 0.6293, 0.838, 0.7409], ["Si", 0.4452, 0.3554, 0.9428], ["O", 0.5178, 0.1617, 0.5981], ["Sr", 0.678, 0.0728, 0.6315], ["O", 0.407, 0.9386, 0.6968], ["O", 0.6477, 0.4534, 0.7743], ["O", 0.0, 0.034, 0.962], ["Si", 0.4649, 0.8623, 0.677], ["O", 0.504, 0.845, 0.9201], ["Si", 0.6147, 0.4606, 0.7419], ["O", 0.116, 0.8942, 0.7737], ["O", 0.9481, 0.6228, 0.8676], ["O", 0.6479, 0.869, 0.9645], ["Si", 0.3841, 0.208, 0.8323], ["O", 0.3533, 0.0913, 0.8556], ["O", 0.5811, 0.518, 0.6687], ["Si", 0.0065, 0.1785, 0.9509], ["Si", 0.0577, 0.653, 0.9443], ["Si", 0.0861, 0.1671, 0.6294], ["O", 0.0592, 0.7105, 0.7114], ["Si", 0.0251, 0.4529, 0.8125], ["O", 0.4642, 0.4461, 0.6084], ["Sr", 0.9723, 0.8527, 0.7317], ["O", 0.9198, 0.4034, 0.8394], ["O", 0.3589, 0.3445, 0.9164], ["O", 0.6722, 0.8725, 0.8811], ["O", 0.5226, 0.1251, 0.9172], ["O", 0.4812, 0.9844, 0.9636], ["Si", 0.4977, 0.794, 0.8876], ["Sr", 0.8547, 0.9013, 0.9201], ["Sr", 0.3801, 0.3253, 0.6934], ["O", 0.0903, 0.782, 0.9646], ["O", 0.9292, 0.1245, 0.6416], ["Sr", 0.5903, 0.1352, 0.865], ["O", 0.4301, 0.6279, 0.8877], ["Sr", 0.2664, 0.8701, 0.8147], ["O", 0.8479, 0.3166, 0.599], ["O", 0.6488, 0.0703, 0.8222], ["O", 0.7594, 0.5882, 0.7286], ["Sr", 0.6692, 0.2412, 0.7853], ["O", 0.1929, 0.0884, 0.7122], ["O", 0.6413, 0.8172, 0.8283], ["O", 0.1965, 0.8316, 0.6118], ["O", 0.2479, 0.2409, 0.8313], ["O", 0.6132, 0.4219, 0.935], ["O", 0.135, 0.3088, 0.6113], ["Sr", 0.6132, 0.5617, 0.8121], ["Sr", 0.245, 0.5176, 0.9239], ["Sr", 0.4711, 0.619, 0.6363], ["O", 0.7216, 0.6617, 0.9125], ["Sr", 0.6395, 0.7117, 0.7017], ["O", 0.3781, 0.4777, 0.8006], ["Si", 0.7547, 0.8693, 0.8533], ["O", 0.2925, 0.6481, 0.6109], ["O", 0.8688, 0.1795, 0.9638], ["Sr", 0.9903, 0.1027, 0.6904], ["Sr", 0.0527, 0.2428, 0.8671], ["O", 0.1465, 0.3157, 0.9623], ["O", 0.1824, 0.5468, 0.7476], ["O", 0.1866, 0.1869, 0.6552], ["O", 0.7893, 0.7382, 0.8551], ["Si", 0.5015, 0.8442, 0.9523], ["Si", 0.9168, 0.4625, 0.8703], ["O", 0.5593, 0.3017, 0.729], ["Sr", 0.649, 0.1635, 0.7035], ["O", 0.4231, 0.7015, 0.6833], ["Si", 0.519, 0.1414, 0.9489], ["O", 0.0511, 0.8492, 0.8362], ["O", 0.7285, 0.1229, 0.7481], ["Sr", 0.2592, 0.9196, 0.8949], ["O", 0.6579, 0.255, 0.9651], ["O", 0.6547, 0.8418, 0.6133], ["O", 0.0575, 0.0307, 0.6106], ["O", 0.7708, 0.6633, 0.9649], ["O", 0.0426, 0.5164, 0.9619], ["O", 0.8934, 0.0152, 0.849], ["Si", 0.2464, 0.7411, 0.6297], ["O", 0.1715, 0.6992, 0.9211], ["Sr", 0.5499, 0.485, 0.8837], ["Sr", 0.0358, 0.6328, 0.7618], ["Sr", 0.9775, 0.3758, 0.6465], ["O", 0.5231, 0.3554, 0.8407], ["O", 0.7548, 0.9659, 0.7864]]}, "structure_after_r2scan": {"lattice_angstrom": [[9.567, 5.524, 0.0], [-9.567, 5.524, 0.0], [0.0, 0.0, 48.952]], "sites_fractional": [["Ga", 0.9804, 0.4753, 0.5728], ["Ga", 0.1621, 0.8277, 0.5743], ["Ga", 0.0063, 0.0029, 0.5725], ["Ga", 0.1745, 0.3352, 0.574], ["Ga", 0.3238, 0.6645, 0.5734], ["Ga", 0.3414, 0.1688, 0.5689], ["Ga", 0.5013, 0.498, 0.5734], ["Ga", 0.6632, 0.8368, 0.5757], ["Ga", 0.502, 0.0167, 0.5726], ["Ga", 0.6608, 0.3101, 0.5729], ["Ga", 0.8253, 0.6565, 0.5763], ["Ga", 0.8464, 0.1847, 0.5712], ["N", 0.1519, 0.6558, 0.5611], ["N", 0.3275, 0.9955, 0.5596], ["N", 0.1741, 0.1695, 0.5597], ["N", 0.335, 0.5038, 0.5605], ["N", 0.4935, 0.8379, 0.5622], ["N", 0.5055, 0.3329, 0.5587], ["N", 0.6664, 0.6709, 0.561], ["N", 0.8372, 0.006, 0.5621], ["N", 0.6739, 0.1597, 0.5565], ["N", 0.8229, 0.4903, 0.5606], ["N", 0.996, 0.8288, 0.5616], ["N", 0.0154, 0.3356, 0.5573], ["Ga", 0.1642, 0.6647, 0.5209], ["Ga", 0.3324, 0.9985, 0.5196], ["Ga", 0.1671, 0.1678, 0.5198], ["Ga", 0.3332, 0.5003, 0.5207], ["Ga", 0.4996, 0.8342, 0.5214], ["Ga", 0.5018, 0.3347, 0.5195], ["Ga", 0.6672, 0.6676, 0.5213], ["Ga", 0.833, 0.0007, 0.5212], ["Ga", 0.6675, 0.1662, 0.5183], ["Ga", 0.8318, 0.4994, 0.5207], ["Ga", 0.9988, 0.8316, 0.5212], ["Ga", 0.0023, 0.3341, 0.5189], ["N", 0.0, 0.5, 0.507], ["N", 0.1667, 0.8333, 0.507], ["N", 0.0, 0.0, 0.507], ["N", 0.1667, 0.3333, 0.507], ["N", 0.3333, 0.6667, 0.507], ["N", 0.3333, 0.1667, 0.507], ["N", 0.5, 0.5, 0.507], ["N", 0.6667, 0.8333, 0.507], ["N", 0.5, 0.0, 0.507], ["N", 0.6667, 0.3333, 0.507], ["N", 0.8333, 0.6667, 0.507], ["N", 0.8333, 0.1667, 0.507], ["Ga", 0.0, 0.5, 0.4671], ["Ga", 0.1667, 0.8333, 0.4671], ["Ga", 0.0, 0.0, 0.4671], ["Ga", 0.1667, 0.3333, 0.4671], ["Ga", 0.3333, 0.6667, 0.4671], ["Ga", 0.3333, 0.1667, 0.4671], ["Ga", 0.5, 0.5, 0.4671], ["Ga", 0.6667, 0.8333, 0.4671], ["Ga", 0.5, 0.0, 0.4671], ["Ga", 0.6667, 0.3333, 0.4671], ["Ga", 0.8333, 0.6667, 0.4671], ["Ga", 0.8333, 0.1667, 0.4671], ["N", 0.1667, 0.6667, 0.454], ["N", 0.3333, 1.0, 0.454], ["N", 0.1667, 0.1667, 0.454], ["N", 0.3333, 0.5, 0.454], ["N", 0.5, 0.8333, 0.454], ["N", 0.5, 0.3333, 0.454], ["N", 0.6667, 0.6667, 0.454], ["N", 0.8333, 1.0, 0.454], ["N", 0.6667, 0.1667, 0.454], ["N", 0.8333, 0.5, 0.454], ["N", 0.0, 0.8333, 0.454], ["N", 1.0, 0.3333, 0.454], ["Ga", 0.1667, 0.6667, 0.414], ["Ga", 0.3333, 1.0, 0.414], ["Ga", 0.1667, 0.1667, 0.414], ["Ga", 0.3333, 0.5, 0.414], ["Ga", 0.5, 0.8333, 0.414], ["Ga", 0.5, 0.3333, 0.414], ["Ga", 0.6667, 0.6667, 0.414], ["Ga", 0.8333, 1.0, 0.414], ["Ga", 0.6667, 0.1667, 0.414], ["Ga", 0.8333, 0.5, 0.414], ["Ga", 0.0, 0.8333, 0.414], ["Ga", 1.0, 0.3333, 0.414], ["N", 0.0, 0.5, 0.4009], ["N", 0.1667, 0.8333, 0.4009], ["N", 0.0, 0.0, 0.4009], ["N", 0.1667, 0.3333, 0.4009], ["N", 0.3333, 0.6667, 0.4009], ["N", 0.3333, 0.1667, 0.4009], ["N", 0.5, 0.5, 0.4009], ["N", 0.6667, 0.8333, 0.4009], ["N", 0.5, 0.0, 0.4009], ["N", 0.6667, 0.3333, 0.4009], ["N", 0.8333, 0.6667, 0.4009], ["N", 0.8333, 0.1667, 0.4009], ["Ga", 0.0, 0.5, 0.3609], ["Ga", 0.1667, 0.8333, 0.3609], ["Ga", 0.0, 0.0, 0.3609], ["Ga", 0.1667, 0.3333, 0.3609], ["Ga", 0.3333, 0.6667, 0.3609], ["Ga", 0.3333, 0.1667, 0.3609], ["Ga", 0.5, 0.5, 0.3609], ["Ga", 0.6667, 0.8333, 0.3609], ["Ga", 0.5, 0.0, 0.3609], ["Ga", 0.6667, 0.3333, 0.3609], ["Ga", 0.8333, 0.6667, 0.3609], ["Ga", 0.8333, 0.1667, 0.3609], ["N", 0.1667, 0.6667, 0.3479], ["N", 0.3333, 1.0, 0.3479], ["N", 0.1667, 0.1667, 0.3479], ["N", 0.3333, 0.5, 0.3479], ["N", 0.5, 0.8333, 0.3479], ["N", 0.5, 0.3333, 0.3479], ["N", 0.6667, 0.6667, 0.3479], ["N", 0.8333, 1.0, 0.3479], ["N", 0.6667, 0.1667, 0.3479], ["N", 0.8333, 0.5, 0.3479], ["N", 0.0, 0.8333, 0.3479], ["N", 1.0, 0.3333, 0.3479], ["H", 0.3333, 1.0, 0.327], ["H", 0.1667, 0.1667, 0.327], ["H", 0.3333, 0.5, 0.327], ["H", 0.5, 0.8333, 0.327], ["H", 0.6667, 0.6667, 0.327], ["H", 0.6667, 0.1667, 0.327], ["H", 0.8333, 0.5, 0.327], ["H", 0.0, 0.8333, 0.327], ["H", 1.0, 0.3333, 0.327], ["Ga", 0.0064, 0.5016, 0.9989], ["Ga", 0.1569, 0.8277, 0.9993], ["Ga", 0.0005, 0.003, 0.9987], ["Ga", 0.169, 0.3374, 0.9995], ["Ga", 0.3347, 0.6697, 0.0011], ["Ga", 0.3392, 0.1719, 0.9999], ["Ga", 0.4981, 0.5008, 0.0012], ["Ga", 0.667, 0.8367, 0.0004], ["Ga", 0.4991, 0.9986, 0.0037], ["Ga", 0.6693, 0.3271, 0.0004], ["Ga", 0.8285, 0.6683, 0.9999], ["Ga", 0.8356, 0.167, 0.0004], ["N", 0.168, 0.6691, 0.0134], ["N", 0.3285, 0.9993, 0.0118], ["N", 0.1719, 0.1694, 0.012], ["N", 0.3311, 0.502, 0.0137], ["N", 0.5001, 0.8345, 0.0148], ["N", 0.5054, 0.3341, 0.0131], ["N", 0.6618, 0.6681, 0.0138], ["N", 0.8351, 0.0005, 0.0133], ["N", 0.6684, 0.1626, 0.0146], ["N", 0.8349, 0.5001, 0.0112], ["N", 0.9955, 0.8357, 0.013], ["N", 0.0017, 0.3357, 0.0135], ["Ga", 0.1668, 0.6668, 0.053], ["Ga", 0.3314, 0.9996, 0.0529], ["Ga", 0.167, 0.167, 0.0525], ["Ga", 0.3323, 0.5001, 0.0532], ["Ga", 0.5003, 0.8328, 0.0539], ["Ga", 0.501, 0.3335, 0.0532], ["Ga", 0.666, 0.6672, 0.0532], ["Ga", 0.8337, 0.0, 0.0529], ["Ga", 0.668, 0.1665, 0.0539], ["Ga", 0.8342, 0.5003, 0.0522], ["Ga", 0.9991, 0.8342, 0.0527], ["Ga", 0.0005, 0.3341, 0.0529], ["N", 0.0, 0.5, 0.0661], ["N", 0.1667, 0.8333, 0.0661], ["N", 0.0, 0.0, 0.0661], ["N", 0.1667, 0.3333, 0.0661], ["N", 0.3333, 0.6667, 0.0661], ["N", 0.3333, 0.1667, 0.0661], ["N", 0.5, 0.5, 0.0661], ["N", 0.6667, 0.8333, 0.0661], ["N", 0.5, 0.0, 0.0661], ["N", 0.6667, 0.3333, 0.0661], ["N", 0.8333, 0.6667, 0.0661], ["N", 0.8333, 0.1667, 0.0661], ["Ga", 0.0, 0.5, 0.1061], ["Ga", 0.1667, 0.8333, 0.1061], ["Ga", 0.0, 0.0, 0.1061], ["Ga", 0.1667, 0.3333, 0.1061], ["Ga", 0.3333, 0.6667, 0.1061], ["Ga", 0.3333, 0.1667, 0.1061], ["Ga", 0.5, 0.5, 0.1061], ["Ga", 0.6667, 0.8333, 0.1061], ["Ga", 0.5, 0.0, 0.1061], ["Ga", 0.6667, 0.3333, 0.1061], ["Ga", 0.8333, 0.6667, 0.1061], ["Ga", 0.8333, 0.1667, 0.1061], ["N", 0.1667, 0.6667, 0.1192], ["N", 0.3333, 1.0, 0.1192], ["N", 0.1667, 0.1667, 0.1192], ["N", 0.3333, 0.5, 0.1192], ["N", 0.5, 0.8333, 0.1192], ["N", 0.5, 0.3333, 0.1192], ["N", 0.6667, 0.6667, 0.1192], ["N", 0.8333, 1.0, 0.1192], ["N", 0.6667, 0.1667, 0.1192], ["N", 0.8333, 0.5, 0.1192], ["N", 0.0, 0.8333, 0.1192], ["N", 1.0, 0.3333, 0.1192], ["Ga", 0.1667, 0.6667, 0.1592], ["Ga", 0.3333, 1.0, 0.1592], ["Ga", 0.1667, 0.1667, 0.1592], ["Ga", 0.3333, 0.5, 0.1592], ["Ga", 0.5, 0.8333, 0.1592], ["Ga", 0.5, 0.3333, 0.1592], ["Ga", 0.6667, 0.6667, 0.1592], ["Ga", 0.8333, 1.0, 0.1592], ["Ga", 0.6667, 0.1667, 0.1592], ["Ga", 0.8333, 0.5, 0.1592], ["Ga", 0.0, 0.8333, 0.1592], ["Ga", 1.0, 0.3333, 0.1592], ["N", 0.0, 0.5, 0.1722], ["N", 0.1667, 0.8333, 0.1722], ["N", 0.0, 0.0, 0.1722], ["N", 0.1667, 0.3333, 0.1722], ["N", 0.3333, 0.6667, 0.1722], ["N", 0.3333, 0.1667, 0.1722], ["N", 0.5, 0.5, 0.1722], ["N", 0.6667, 0.8333, 0.1722], ["N", 0.5, 0.0, 0.1722], ["N", 0.6667, 0.3333, 0.1722], ["N", 0.8333, 0.6667, 0.1722], ["N", 0.8333, 0.1667, 0.1722], ["Ga", 0.0, 0.5, 0.2122], ["Ga", 0.1667, 0.8333, 0.2122], ["Ga", 0.0, 0.0, 0.2122], ["Ga", 0.1667, 0.3333, 0.2122], ["Ga", 0.3333, 0.6667, 0.2122], ["Ga", 0.3333, 0.1667, 0.2122], ["Ga", 0.5, 0.5, 0.2122], ["Ga", 0.6667, 0.8333, 0.2122], ["Ga", 0.5, 0.0, 0.2122], ["Ga", 0.6667, 0.3333, 0.2122], ["Ga", 0.8333, 0.6667, 0.2122], ["Ga", 0.8333, 0.1667, 0.2122], ["N", 0.1667, 0.6667, 0.2253], ["N", 0.3333, 1.0, 0.2253], ["N", 0.1667, 0.1667, 0.2253], ["N", 0.3333, 0.5, 0.2253], ["N", 0.5, 0.8333, 0.2253], ["N", 0.5, 0.3333, 0.2253], ["N", 0.6667, 0.6667, 0.2253], ["N", 0.8333, 1.0, 0.2253], ["N", 0.6667, 0.1667, 0.2253], ["N", 0.8333, 0.5, 0.2253], ["N", 0.0, 0.8333, 0.2253], ["N", 1.0, 0.3333, 0.2253], ["H", 0.3333, 1.0, 0.2461], ["H", 0.1667, 0.1667, 0.2461], ["H", 0.3333, 0.5, 0.2461], ["H", 0.5, 0.8333, 0.2461], ["H", 0.6667, 0.6667, 0.2461], ["H", 0.6667, 0.1667, 0.2461], ["H", 0.8333, 0.5, 0.2461], ["H", 0.0, 0.8333, 0.2461], ["H", 1.0, 0.3333, 0.2461], ["O", 0.0186, 0.4379, 0.8886], ["Sr", 0.6246, 0.4043, 0.6342], ["Si", 0.9558, 0.7814, 0.8625], ["Si", 0.7421, 0.9963, 0.7511], ["O", 0.397, 0.158, 0.803], ["O", 0.6374, 0.9822, 0.6749], ["O", 0.111, 0.3755, 0.8202], ["O", 0.4688, 0.8569, 0.7939], ["Sr", 0.1812, 0.9348, 0.6794], ["Si", 0.7539, 0.591, 0.9363], ["O", 0.1034, 0.3616, 0.693], ["O", 0.4833, 0.4959, 0.7364], ["O", 0.897, 0.0388, 0.7396], ["O", 0.765, 0.3288, 0.6648], ["Sr", 0.8489, 0.8413, 0.6348], ["Sr", 0.0285, 0.3096, 0.7485], ["O", 0.3668, 0.7053, 0.9639], ["O", 0.1636, 0.2428, 0.7807], ["Sr", 0.3005, 0.1445, 0.7563], ["O", 0.7578, 0.3724, 0.8826], ["Si", 0.6211, 0.9419, 0.807], ["O", 0.4401, 0.4569, 0.9661], ["Si", 0.232, 0.3464, 0.8066], ["O", 0.4024, 0.1962, 0.9586], ["O", 0.9895, 0.1842, 0.9181], ["O", 0.8104, 0.6305, 0.613], ["Sr", 0.1997, 0.6193, 0.7019], ["O", 0.0121, 0.8743, 0.89], ["O", 0.4282, 0.8762, 0.8709], ["O", 0.4045, 0.8665, 0.6436], ["O", 0.1208, 0.6238, 0.8092], ["O", 0.9268, 0.3922, 0.7855], ["O", 0.8913, 0.8366, 0.6823], ["Sr", 0.4088, 0.6534, 0.7645], ["O", 0.8961, 0.5815, 0.9318], ["Sr", 0.836, 0.3266, 0.9261], ["O", 0.1378, 0.6596, 0.6529], ["Sr", 0.8555, 0.5886, 0.6848], ["Sr", 0.009, 0.0032, 0.8038], ["O", 0.6218, 0.8477, 0.74], ["Si", 0.449, 0.3601, 0.9429], ["O", 0.5421, 0.1657, 0.6003], ["Sr", 0.6922, 0.0956, 0.632], ["O", 0.397, 0.9418, 0.6944], ["O", 0.6599, 0.482, 0.7763], ["O", 0.0014, 0.0384, 0.9614], ["Si", 0.4701, 0.8764, 0.6756], ["O", 0.5013, 0.8471, 0.9197], ["Si", 0.612, 0.4663, 0.7441], ["O", 0.1133, 0.9034, 0.7739], ["O", 0.9444, 0.6294, 0.8676], ["O", 0.6462, 0.8693, 0.9639], ["Si", 0.3796, 0.213, 0.8326], ["O", 0.348, 0.094, 0.8553], ["O", 0.564, 0.5187, 0.6689], ["Si", 0.0071, 0.1832, 0.9506], ["Si", 0.06, 0.6579, 0.9439], ["Si", 0.0842, 0.1616, 0.6291], ["O", 0.0586, 0.7219, 0.712], ["Si", 0.0224, 0.4594, 0.8125], ["O", 0.4725, 0.4545, 0.6086], ["Sr", 0.9727, 0.8643, 0.7325], ["O", 0.9158, 0.4114, 0.8392], ["O", 0.3632, 0.3487, 0.9164], ["O", 0.6699, 0.8803, 0.8808], ["O", 0.5227, 0.1292, 0.9171], ["O", 0.4809, 0.9859, 0.9633], ["Si", 0.4957, 0.799, 0.887], ["Sr", 0.8542, 0.908, 0.9192], ["Sr", 0.3261, 0.3433, 0.6925], ["O", 0.097, 0.789, 0.964], ["O", 0.9323, 0.1311, 0.6414], ["Sr", 0.5876, 0.1431, 0.8641], ["O", 0.43, 0.6328, 0.8866], ["Sr", 0.265, 0.8781, 0.8145], ["O", 0.864, 0.3205, 0.5999], ["O", 0.6498, 0.0834, 0.8216], ["O", 0.7518, 0.5846, 0.7278], ["Sr", 0.6664, 0.255, 0.7839], ["O", 0.1816, 0.0969, 0.7127], ["O", 0.6447, 0.8307, 0.8276], ["O", 0.2002, 0.8379, 0.6111], ["O", 0.2431, 0.2457, 0.8316], ["O", 0.6178, 0.4284, 0.9356], ["O", 0.1443, 0.3066, 0.6113], ["Sr", 0.6104, 0.5704, 0.8142], ["Sr", 0.245, 0.5214, 0.9228], ["Sr", 0.4727, 0.6268, 0.6363], ["O", 0.7224, 0.6677, 0.9127], ["Sr", 0.6344, 0.7072, 0.7032], ["O", 0.3762, 0.4862, 0.8018], ["Si", 0.754, 0.8789, 0.8531], ["O", 0.2857, 0.6469, 0.611], ["O", 0.8687, 0.1828, 0.9634], ["Sr", 0.9756, 0.1011, 0.6902], ["Sr", 0.054, 0.2508, 0.8668], ["O", 0.1474, 0.32, 0.962], ["O", 0.182, 0.557, 0.748], ["O", 0.1797, 0.1638, 0.6542], ["O", 0.788, 0.7477, 0.8553], ["Si", 0.4996, 0.8453, 0.9519], ["Si", 0.9131, 0.4691, 0.8701], ["O", 0.559, 0.3005, 0.7365], ["Sr", 0.6271, 0.1708, 0.7045], ["O", 0.434, 0.7173, 0.682], ["Si", 0.519, 0.1432, 0.9488], ["O", 0.0478, 0.8555, 0.8361], ["O", 0.7248, 0.1336, 0.7464], ["Sr", 0.2576, 0.9243, 0.8945], ["O", 0.6577, 0.2563, 0.965], ["O", 0.6566, 0.8485, 0.6127], ["O", 0.0469, 0.0256, 0.6094], ["O", 0.7773, 0.672, 0.9649], ["O", 0.0414, 0.5201, 0.9615], ["O", 0.8932, 0.0249, 0.8495], ["Si", 0.251, 0.7506, 0.6297], ["O", 0.1729, 0.702, 0.9205], ["Sr", 0.5539, 0.4886, 0.8841], ["Sr", 0.0329, 0.6409, 0.7625], ["Sr", 0.0015, 0.3919, 0.647], ["O", 0.5184, 0.3591, 0.8414], ["O", 0.7522, 0.9779, 0.7852]]}, "definitions": "The barrier for holes is the channel's valence edge less the insulator's, and that for electrons is the insulator's conduction edge less the channel's. By our own rule, the glass's valence edge passes over one filled level for every 20 anions, which in oxides usually puts it 0.2 to 0.7 eV under the highest, and with nitrogen can put it further. Its conduction edge passes over up to as many empty levels that are spread over fewer than ten atoms.", "run_times": ["r²SCAN and HSE06 on the channel's crystal (4 atoms): 11 s on 16 vCPUs (Intel Xeon).", "melt, quench and vibrations of the glass with PET-MAD, 6 runs (108 atoms): 1,565 to 3,192 s each on 4 vCPUs (AMD EPYC).", "r²SCAN relaxation of the glass in the DFT code, 6 runs (108 atoms): 127 to 496 s each on 16 vCPUs (AMD EPYC, Intel Xeon).", "levels of the glass in the DFT code, once with HSE06 and twice with dielectric-dependent PBE0, 6 runs (108 atoms): 203 to 370 s each on 16 vCPUs (AMD EPYC, Intel Xeon).", "melt and quench of the insulator on the channel with PET-MAD, 10 runs (290 atoms): 1,551 to 13,207 s each on 16 vCPUs (AMD EPYC).", "r²SCAN relaxation of the stack in the DFT code, 10 runs (380 atoms): 434 to 940 s each on 16 vCPUs (AMD EPYC, Intel Xeon)."]}